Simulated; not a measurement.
{"formula": "RbDy(SeO4)2", "space_group": "P-3", "property": "relaxed structure and formation energy", "method": {"name": "r²SCAN", "program": "our DFT code", "known_error": "On compounds of trivalent lanthanides with 4f in the core in our tests, it missed measured volumes by 1.5% and five formation enthalpies by 0.1 eV per atom on average. Its competing phases and elements may have used any of our builds. Put on one zero, their energies agreed within 0.13 meV per atom in nine of ten, but about one magnetic run in fifty ended in another state."}, "notes": ["A learned potential took the relaxation's first steps, and DFT finished it. No distortion of lower symmetry was looked for, except any that an order of spins or orbitals brings, so the crystal may be unstable against one.", "The hull is built from a list of measured and predicted phases of these elements, in the same method. Most of those were relaxed by a learned potential and then loosely by DFT, which in a few left the potential's cell as it was.", "A label such as O1 counts that element's sites, in the structure's order.", "Our list of phases has no other structure of this formula, so none was compared.", "Dy is calculated as trivalent, with its 4f electrons held in the core, so their moment and levels are left out. Its PAW file is pslibrary's, regenerated with an added f projector that was set by agreement with VASP.", "Holding 4f in the core leaves false steps in formation energy from one lanthanide to the next. In our tests against measurement, and relative to La₂O₃, the sesquioxides in plain r²SCAN are bound too weakly by 0.4 eV for each Pr, 0.25 for Nd and 0.1 for Sm, and too strongly by up to 0.1 for Tb to Er and 0.2 for Tm. Gd's and Lu's, with 4f in the valence, are 0.15 and 0.2 too weak on that scale. The steps are smaller in alloys. The energy above the hull mostly cancels these steps. A frozen 4f shell overstates the lanthanides' contraction. In our r²SCAN tests against measured cells, insulators' volumes were typically 2% too large with Pr or Nd and 1 to 2% too small with Dy to Tm, against 0.5% too large with Y, La or Lu.", "The gap in r²SCAN is usually too narrow, but the 4f levels that are left out, above all Pr's and Tb's, can really lie inside a wide gap, and make the real one narrower still."], "values": {"formation_energy_eV_per_atom": -1.697, "energy_above_hull_meV_per_atom": 0, "band_gap_eV": 4.88, "gap_is_direct": true, "least_direct_gap_eV": 4.88, "density_g_per_cm3": 4.15, "volume_Å3_per_atom": 17.82, "magnetic_order_without_4f_moments": "none", "dimensions_of_bonding": 3, "is_polar": false, "nearest_neighbours_Å": {"Se–O": 1.61, "Dy–O": 2.24, "Rb–O": 3.19}, "neighbours": {"Rb": "12 O (6 at 3.19 and 6 at 3.34 Å) [distorted RbO₁₂ cuboctahedron]", "Dy": "6 O at 2.24 Å [DyO₆ octahedron, angles 86 to 94°]", "Se": "4 O (1 at 1.61 and 3 at 1.65 Å) [SeO₄ tetrahedron]", "O1": "1 Se at 1.61 Å and 3 Rb at 3.19 Å", "O2": "1 Se at 1.65 Å, 1 Dy at 2.24 Å and 1 Rb at 3.34 Å"}, "lowest_mixture_of_other_formulas": [{"formula": "Dy2(SeO4)3", "space_group": "Pbcn", "share_of_atoms": 0.708, "formation_energy_eV_per_atom": -1.733, "structure_is_from": "the Materials Project"}, {"formula": "Rb2SeO4", "space_group": "Pnma", "share_of_atoms": 0.292, "formation_energy_eV_per_atom": -1.547, "structure_is_from": "the Materials Project"}], "energy_above_that_mixture_meV_per_atom": -18}, "structure": {"cell": {"a": 5.408, "c": 8.444}, "sites": [["Rb", "1a", 0, 0, 0], ["Dy", "1b", 0, 0, 0.5], ["Se", "2d", "1/3", "2/3", 0.2668], ["O", "2d", "1/3", "2/3", 0.0758], ["O", "6g", 0.0793, 0.3574, 0.3359]], "relaxed_in": "r²SCAN", "before_relaxation": {"source": "a calculated one from the Alexandria database", "space_group": "P-3", "cell": {"a": 5.521, "c": 8.711}, "sites": [["Rb", "1a", 0, 0, 0], ["Dy", "1b", 0, 0, 0.5], ["Se", "2d", "1/3", "2/3", 0.2727], ["O", "2d", "1/3", "2/3", 0.0841], ["O", "6g", 0.0866, 0.3547, 0.3398]]}}, "notes_on_the_results": {"notes": ["Through its 6 O, Dy shares corners with 6 Se. Through its 4 O, Se shares corners with 3 Dy. That count leaves out Rb.", "The formation energy is relative to bcc Rb, hcp Dy (taken without spin, though weak 5d moments would lower that metal by about 20 meV per atom in r²SCAN with 4f frozen), trigonal Se and O₂ molecules.", "The relaxed crystal is itself among the listed phases, one from Alexandria.", "No moments survive from a start with parallel spins.", "The band gap is direct, at Γ."]}, "run_times": {"relaxation_and_ground_state": ["The learned potential PET-OMat, first guess at the structure, which DFT may not use (12 atoms): 9 s on 4 vCPUs (AMD EPYC).", "Our DFT code, r²SCAN single point, 2 runs (12 atoms): 13 s (48 k-points, spin-polarised) and 19 s (192 k-points) on 4 vCPUs (Intel Xeon).", "Our DFT code, r²SCAN relaxation (12 atoms, 48 k-points, 7 steps): 18 s on 4 vCPUs (Intel Xeon).", "Our DFT code, r²SCAN single point with band energies, 2 runs (12 atoms, 48 k-points): 25 s (bands at 32 k-points) and 31 s (bands at 52 k-points) on 4 vCPUs (Intel Xeon).", "Together these used 7.7 vCPU-minutes."]}}